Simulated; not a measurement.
{"formula": "LiPbAuS2", "space_group": "P2/c", "property": "effective masses", "method": {"name": "r²SCAN without spin–orbit coupling or phonons, as the bare bands' conductivity masses, averaged over each edge's carriers at 300 K", "program": "The DFT code and BoltzTraP2 26.3.1", "known_error": "Without spin–orbit coupling, masses in compounds of Tl, Pb, Bi, Po or At can be far off, and in our tests on two lead chalcogenides were about four times the measured ones or more."}, "notes": ["A carrier's mass is the harmonic mean over directions.", "The distance to the next band is the least at one k-point, among the states within 0.1 eV of the edge.", "Spin–orbit coupling on its heavy atoms can change the masses markedly.", "Coordinates of k are in the reciprocal axes of the conventional cell.", "The remaining notes are on the crystal's structure and ground state.", "Without spin–orbit coupling, the gap in r²SCAN of a compound of Pb, Bi or Po can be far wider than the real one, as it is in PbTe and Bi₂Te₃.", "With spin–orbit coupling a gap in r²SCAN is usually too narrow, so it needn't be nearer the real one than the gap without."], "values": {"electron_mass_mₑ": 0.33, "electron_masses_by_direction_mₑ": {"along b": 0.29, "at 2° from the normal to the ab plane": 0.3, "at 2° from a": 0.44}, "electron_density_of_states_mass_mₑ": 0.33, "effective_density_of_conduction_states_at_300_K_per_cm3": 4.8e+18, "conduction_bottom_at": "Γ", "distance_to_the_next_conduction_band_eV": 0.59, "hole_mass_mₑ": 0.55, "hole_masses_by_direction_mₑ": {"at 10° from [10−1]": 0.33, "along b": 0.76, "at 7° from [101]": 0.87}, "hole_density_of_states_mass_mₑ": 0.59, "effective_density_of_valence_states_at_300_K_per_cm3": 1.1e+19, "valence_top_at": "zone-boundary point k = (0, 0.5, 0)", "distance_to_the_next_valence_band_eV": 0.77}, "structure": {"cell": {"a": 6.847, "b": 4.673, "c": 7.2, "beta": 102.38}, "sites": [["Li", "2e", 0, 0.4885, 0.25], ["Pb", "2f", 0.5, 0.85, 0.25], ["Au", "2a", 0, 0, 0], ["S", "4g", 0.2657, 0.3115, 0.0398]], "relaxed_in": "r²SCAN", "starting_structure": "a calculated one from the Alexandria database"}, "ground_state": {"method": "r²SCAN", "program": "dft", "energy_above_hull_meV_per_atom": 54, "magnetic_order": "none"}, "run_times": {"this_property": ["r²SCAN single point with band energies, 6 runs (10 atoms, 120 k-points): from 5 s (bands at 74 k-points) to 16 s (bands at 320 k-points) on 16 vCPUs, summing to 62 s.", "BoltzTraP2, band interpolation and Boltzmann transport (10 atoms, 2 bands, 635 irreducible k-points): 44 s on 4 vCPUs (AMD EPYC).", "Together these used 19 vCPU-minutes."]}}